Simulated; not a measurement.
{"formula": "Ca2Cu2SbP", "space_group": "P-6m2", "property": "relaxed structure and formation energy", "method": {"name": "r²SCAN", "program": "dft", "known_error": "On compounds other than oxides and halides in our tests, it missed measured formation enthalpies by 0.06 eV per atom and volumes by 1.6% on average. Its competing phases and elements may have used any of our builds. Put on one zero, their energies agreed within 0.13 meV per atom in nine of ten, but about one magnetic run in fifty ended in another state."}, "notes": ["A learned potential took the relaxation's first steps, and DFT finished it. No distortion of lower symmetry was looked for, except any that an order of spins or orbitals brings, so the crystal may be unstable against one.", "The values with spin–orbit coupling rest on a further run, with no atom moved. All the others leave it out.", "The hull is built from a list of measured and predicted phases of these elements, in the same method. Most of those were relaxed by a learned potential and then loosely by DFT, which in a few left the potential's cell as it was.", "In our tests the cohesive energies of 22 transition metals missed by 0.4 eV per atom on average, and a compound carries its elements' errors in proportion.", "A label such as Cu1 counts that element's sites, in the structure's order.", "Our list of phases has no other structure of this formula, so none was compared."], "caution": "Some of these results are doubtful; see the notes after them.", "structure": {"cell": {"a": 4.243, "c": 8.061}, "sites": [["Ca", "2g", 0, 0, 0.2357], ["Cu", "1c", "1/3", "2/3", 0], ["Cu", "1f", "2/3", "1/3", 0.5], ["Sb", "1d", "1/3", "2/3", 0.5], ["P", "1e", "2/3", "1/3", 0]], "relaxed_in": "r²SCAN", "before_relaxation": {"source": "a calculated one from the Open Quantum Materials Database", "space_group": "P-6m2", "cell": {"a": 4.27, "c": 8.009}, "sites": [["Ca", "2g", 0, 0, 0.2359], ["Cu", "1c", "1/3", "2/3", 0], ["Cu", "1f", "2/3", "1/3", 0.5], ["Sb", "1d", "1/3", "2/3", 0.5], ["P", "1e", "2/3", "1/3", 0]]}}, "values": {"formation_energy_eV_per_atom": -0.831, "energy_above_hull_meV_per_atom": 64, "cohesive_energy_eV_per_atom": 3.81, "band_gap_eV": 0.0, "states_at_fermi_level_per_eV_per_atom": 0.07, "unenhanced_sommerfeld_coefficient_mJ_per_K2_per_mol_of_atoms": 0.17, "density_g_per_cm3": 4.76, "volume_Å3_per_atom": 20.95, "magnetic_order": "none", "formation_energy_with_spin_orbit_eV_per_atom": -0.83, "band_gap_with_spin_orbit_eV": 0.0, "states_at_fermi_level_with_spin_orbit_per_eV_per_atom": 0.09, "dimensions_of_bonding": 3, "is_polar": false, "nearest_neighbours_Å": {"Cu–P": 2.45, "Cu–Sb": 2.45, "Ca–P": 3.1}, "neighbours": {"Ca": "3 P at 3.10 Å, 6 Cu (3 at 3.10 and 3 at 3.25 Å) and 3 Sb at 3.25 Å", "Cu1": "3 P at 2.45 Å and 6 Ca at 3.10 Å [CuP₃ trigonal plane]", "Cu2": "3 Sb at 2.45 Å [trigonal plane]", "Sb": "3 Cu at 2.45 Å and 6 Ca at 3.25 Å", "P": "3 Cu at 2.45 Å and 6 Ca at 3.10 Å"}, "shortest_distances_of_other_pairs_Å": {"Ca–Ca": 3.8}, "lowest_mixture_of_other_formulas": [{"formula": "CaCuP", "space_group": "P6_3/mmc", "share_of_atoms": 0.5, "formation_energy_eV_per_atom": -0.997, "structure_is_from": "the Materials Project"}, {"formula": "CaCuSb", "space_group": "P6_3/mmc", "share_of_atoms": 0.5, "formation_energy_eV_per_atom": -0.791, "structure_is_from": "the Materials Project"}], "energy_above_that_mixture_meV_per_atom": 64}, "notes_on_the_results": {"notes": ["The states at the Fermi level are averaged over about 0.1 eV. Its bands overlap so little that this average may be what gives it most of them, so they and the Sommerfeld coefficient are only rough.", "Through its 3 P, Ca shares a face with 1 Ca, edges with 3 Cu, and corners with 12 Ca (Ca–P–Ca 86 to 133°) and 3 Cu. Through its 3 P, Cu1 shares edges with 6 Ca, and corners with 6 Ca and 6 Cu (Cu–P–Cu 120°). That count leaves out Sb.", "The formation energy is relative to fcc Ca, fcc Cu, rhombohedral Sb and black P (measured enthalpies usually start from red P or else from white P, which lies higher).", "No lower state came from starting with parallel spins.", "It has no gap, as the valence and conduction bands overlap, by at least 0.14 eV.", "With spin–orbit coupling it has no gap, as the valence and conduction bands overlap by at least 0.25 eV. Without it there is none, as they overlap by at least 0.14 eV. The two overlaps come from different k-points, so a change in them needn't all be the coupling's.", "Its bands, in r²SCAN, touch or overlap only slightly, and that functional can close a real gap."]}, "run_times": {"relaxation_and_ground_state": ["The learned potential PET-MAD, first guess at the structure, which DFT may not use (6 atoms): 11 s on 4 vCPUs (Intel Xeon).", "r²SCAN single point, 5 runs (6 atoms): from 8 s (81 k-points, spin-polarised) to 16 s (864 k-points) on 4 vCPUs (AMD EPYC), summing to 60 s.", "r²SCAN relaxation (6 atoms, 405 k-points, 4 steps): 14 s on 4 vCPUs (AMD EPYC).", "r²SCAN single point with band energies, 2 runs (6 atoms, 405 k-points): 11 s (bands at 12 k-points) and 19 s (bands at 158 k-points) on 4 vCPUs (AMD EPYC).", "r²SCAN single point with band energies (6 atoms, 405 k-points, bands at 442 k-points): 10 s on 16 vCPUs (AMD EPYC).", "r²SCAN single point with density of states (6 atoms, 196 k-points, 1,568-point k-mesh for the density of states): 12 s on 4 vCPUs (AMD EPYC).", "r²SCAN+SOC single point with density of states (6 atoms, 196 k-points, 1,568-point k-mesh for the density of states): 18 s on 16 vCPUs (AMD EPYC).", "r²SCAN+SOC single point with band energies (6 atoms, 196 k-points, bands at 10 k-points): 20 s on 4 vCPUs (AMD EPYC).", "Together these used 17 vCPU-minutes."]}}